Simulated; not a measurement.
{"fragment": "N", "formula": "N", "covered_by": "(Cp)*, 3 in the cell, or 1.9 a nm²", "abbreviations": {"Cp": "cyclopentadienyl, C5H5"}, "face": "Ru(0001)", "about": "Part of a network of reactions for the thermal atomic layer deposition of Ru on itself. The slab was cut from the crystal at rev-vdW-DF2's lattice (a = 2.711, c = 4.276 Å), and is 6.4 Å thick, with its lowest 50% of atoms held. In rev-vdW-DF2's tests of this slab with Cl, CO and an adatom, a finer k-mesh than the energies' moved an energy of adsorption by up to 0.01 eV (0.5%), a wider cell (where the site was the same) by 0.01 eV (0.6%), and more held layers by 0.07 eV (3.3%), where the percentages are of those energies' mean size.", "method": "Plane-wave PAW DFT in our DFT code. rev-vdW-DF2 made the structures and vibrations, from starts that learned potentials proposed, and r²SCAN+rVV10, optB88-vdW and RPBE are single points on those structures. optB88-vdW is close kin to rev-vdW-DF2, so their agreement shows little. RPBE has no dispersion, so it binds large fragments too weakly, to the slab and to each other. A star marks what is adsorbed. Energies are electronic, with no zero-point energy unless they say so. PET-MAD ran with D3 dispersion. The slab is Ru100, with its lowest 50 atoms held, in a cell of 1.59 nm² by 22.5 Å, with a dipole correction. Its k-mesh is 2×2 shifted for structures and 3×3 shifted for energies, which are extrapolated from a Gaussian smearing of 0.2 eV. Each energy had a search for lower electronic states. rev-vdW-DF2's also tested for a magnet, and the other methods have spin only where it found one. In a bond or a structure the slab's atoms are marked (s) and the layer's (l), and z is from the slab's highest atom under the layer alone. Atoms count as bonded within 1.22 times the sum of their covalent radii plus 0.1 Å, and hollows of different stacking aren't told apart. Wavenumbers are with the slab held still, so by the reduced mass the stretch of a bond to one of its atoms is too low, by up to about half where that atom is much the lighter. The layer is held still too, so the stretch of a heavy atom's bond to one of its light atoms can be several times too low. The layer's copies are spectators, and whatever the equation names is added to them. Every structure has that same count, which stay whole on the slab but are arranged anew, and its energy is taken against the layer alone, as its own search arranged it, which needn't be the lowest way. What is added can squeeze the spectators into the rest of a small cell, which can cost more than on a wide face at this coverage. Only a metal atom that is added, bare or in a complex, may bond to spectators, and not if one of its ligands is their like. Any other bond to one counts as another species, and so as another step. Whether such a layer would form, or last at a process's temperature, isn't tested here.", "the_layer_alone_in_rev-vdW-DF2": {"copies_by_their_bonds": {"C to 1 Ru (×5)": 3}}, "known_errors": ["Against 9 binding energies of H, O and small molecules on Ru, Rh and Ir, derived from measurements, the mean absolute error was 0.33 eV (29% of the mean size) in rev-vdW-DF2, 0.49 (43%) in r²SCAN+rVV10, 0.33 (29%) in optB88-vdW and 0.29 (25%) in RPBE. In rev-vdW-DF2, all of them were too strong. RPBE's error is mostly that of NH₃ and two alkanes, which it binds too weakly or not at all. In rev-vdW-DF2, 7 differences between them of over 0.2 eV (0.61 on average) were 25% off, and 100% had the right sign. So rev-vdW-DF2 missed our pass mark (0.2 eV and 25%, with differences under 50% off and 85% right in sign). Trends between faces are barely tested. No measured case had a halogen, a precursor or a large ligand, or was on Mo or a compound.", "That check is of clean faces. Among spectators only two values were checked, water's binding among O on Ru and CO's barrier to burning among O on Rh (with 0.44 of a layer, against the measured 0.5), and the mean absolute error was 0.18 eV (20% of the mean size) in rev-vdW-DF2, 0.33 (37%) in r²SCAN+rVV10, 0.18 (21%) in optB88-vdW and 0.27 (30%) in RPBE. These are too few for a pass.", "A lower arrangement may exist. A fragment that is no step's reactant has seldom had such a start.", "Of 161 random states and tops on covered faces, a search twice as long from another seed found one lower by over 0.1 eV for 29 (18%), by 1.12 eV at most, and only a higher one for 25. It found one for 1 of the 2 that had none.", "In 14 random cases with no spin in the narrower cells, VASP's r²SCAN+rVV10 gave the saddles' heights over their two ends within 0.008 eV of this program's on average (1.0% of their mean size), and 0.04 eV at worst."], "search": "The learned potential PET-MAD relaxed 73 starts, and then 32 changes to the lowest. Some were set aside, as a spectator broke up (8 starts); it bonded to a spectator (3 starts). Another learned potential relaxed the lowest again. DFT relaxed 4 of the proposed structures.", "reaction": "NH3(g) → N* + 1.5 H2(g)", "its_energy_eV": {"covered": {"rev-vdW-DF2": -0.34, "r²SCAN+rVV10": -0.34, "optB88-vdW": -0.35, "RPBE": 0.12, "range": "0.47 eV, 163% of their mean size (0.01 eV without RPBE)", "signs": "differ, but only by RPBE's"}, "clean": {"rev-vdW-DF2": -0.37, "r²SCAN+rVV10": -0.38, "optB88-vdW": -0.38, "RPBE": 0.05}}, "rise_from_the_clean_face_eV": {"rev-vdW-DF2": 0.03, "r²SCAN+rVV10": 0.03, "optB88-vdW": 0.03, "RPBE": 0.07, "range": "0.04 eV, of values near zero (0.00 eV without RPBE)", "signs": "too near zero to tell"}, "in_rev-vdW-DF2": {"bonded": "N to 3 Ru", "bonded_on_the_clean_face": "N to 3 Ru", "bonds_to_the_slab_Å": {"N1–Ru(s)": [1.91, 1.92, 1.93]}, "bader_charge_e": -0.9, "work_function_eV": {"the_layer_alone": 3.97, "with_it": 4.0}, "wavenumbers_cm-1": "467 480 537", "to_the_nearest_spectators_Å": ["N1–H(l) 3.15", "N1–H(l) 3.57", "N1–H(l) 3.89"], "structure_Å": "N1 0.00 0.00 0.97; Ru(s) -1.41 -0.81 -0.04; Ru(s) 1.44 -0.81 -0.03; Ru(s) 0.00 1.64 -0.03; H(l) 0.90 -2.59 2.52; H(l) -3.20 0.32 2.51; H(l) 0.99 3.40 2.58"}, "notes": ["Some of the clean face's values are from a cell of another width."], "run_times": ["a search for a fragment's layers with the learned potential PET-MAD (180 atoms): 3,117 s on 16 vCPUs (AMD EPYC).", "anneals by molecular dynamics, and relaxations with a learned potential, and not DFT (130 atoms): 112 s on one shared H100.", "relaxations with a learned potential, and not DFT, 2 runs (130 to 131 atoms): 1 to 2 s each on one shared H100.", "rev-vdW-DF2 relaxation of a slab in our DFT code, 8 runs (130 to 131 atoms): 353 to 902 s each on 16 vCPUs (AMD EPYC, Intel Xeon).", "rev-vdW-DF2 single point on a slab in our DFT code, with a search for lower electronic states, 4 runs (130 to 131 atoms): 76 to 1,208 s each on 16 vCPUs (AMD EPYC).", "a search for a fragment's poses with the learned potential PET-MAD (101 atoms): 87 s on 16 vCPUs (Intel Xeon).", "a search for a fragment's poses among spectators with the learned potential PET-MAD (131 atoms): 290 s on 16 vCPUs (AMD EPYC).", "r²SCAN+rVV10 single point on a slab in our DFT code, with a search for lower electronic states, 2 runs (130 to 131 atoms): 315 to 433 s each on 16 vCPUs (AMD EPYC).", "optB88-vdW single point on a slab in our DFT code, with a search for lower electronic states, 2 runs (130 to 131 atoms): 132 to 153 s each on 16 vCPUs (AMD EPYC, Intel Xeon).", "RPBE single point on a slab in our DFT code, with a search for lower electronic states, 2 runs (130 to 131 atoms): 118 to 126 s each on 16 vCPUs (AMD EPYC, Intel Xeon).", "rev-vdW-DF2 force constants of an adsorbate by finite differences in our DFT code (131 atoms): 290 s on 16 vCPUs (Intel Xeon)."]}